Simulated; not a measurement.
{"formula": "TiMn2Pd8", "space_group": "C2/m", "property": "relaxed structure and formation energy", "method": {"name": "r²SCAN", "program": "dft", "known_error": "On magnetic metals in our tests, it missed measured formation enthalpies by 0.08 eV per atom and volumes by 2% on average. Its competing phases and elements may have used any of our builds. Put on one zero, their energies agreed within 0.13 meV per atom in nine of ten, but about one magnetic run in fifty ended in another state."}, "notes": ["A learned potential took the relaxation's first steps, and DFT finished it. No distortion of lower symmetry was looked for, except any that an order of spins or orbitals brings, so the crystal may be unstable against one.", "The hull is built from a list of measured and predicted phases of these elements, in the same method. Most of those were relaxed by a learned potential and then loosely by DFT, which in a few left the potential's cell as it was.", "In our tests the cohesive energies of 22 transition metals missed by 0.4 eV per atom on average, and a compound carries its elements' errors in proportion.", "The states at the Fermi level are averaged over about 0.1 eV.", "A label such as Pd1 counts that element's sites, in the structure's order.", "The formation energy is relative to ω-Ti (lower in r²SCAN than its usual form), antiferromagnetic δ-Mn (lower in r²SCAN than its usual form) and fcc Pd (ferromagnetic in r²SCAN, unlike the real metal; the moments lower that metal by about 10 meV per Pd atom).", "Our list of phases has no other structure of this formula, so none was compared.", "r²SCAN can give a metal moments that are too large, or that the real one lacks, and can choose the wrong order."], "values": {"formation_energy_eV_per_atom": -0.463, "energy_above_hull_meV_per_atom": 42, "cohesive_energy_eV_per_atom": 4.46, "band_gap_eV": 0.0, "states_at_fermi_level_per_eV_per_atom": 0.45, "unenhanced_sommerfeld_coefficient_mJ_per_K2_per_mol_of_atoms": 1.06, "density_g_per_cm3": 10.25, "volume_Å3_per_atom": 14.87, "magnetic_order": "antiferromagnetic", "kind_of_order_is_decided_in_this_method": true, "net_moment_μB_per_formula_unit": 0.0, "dimensions_of_bonding": 3, "is_polar": false, "nearest_neighbours_Å": {"Mn–Pd": 2.66, "Ti–Pd": 2.69, "Pd–Pd": 2.73}, "neighbours": {"Ti": "12 Pd at 2.69 to 2.78 Å [cuboctahedron]", "Mn": "10 Pd at 2.66 to 2.78 Å and 2 Mn at 2.89 Å [cuboctahedron]", "Pd1": "1 Ti at 2.72 Å, 3 Mn (2 at 2.73 and 1 at 2.75 Å) and 8 Pd at 2.75 to 2.85 Å [cuboctahedron]", "Pd2": "3 Mn (1 at 2.66 and 2 at 2.78 Å), 1 Ti at 2.69 Å and 8 Pd (2 at 2.75, 2 at 2.76 and 4 at 2.78 Å) [cuboctahedron]", "Pd3": "7 Pd (1 at 2.73, 5 at 2.75 and 1 at 2.78 Å), 3 Mn at 2.75 Å and 2 Ti at 2.78 Å [cuboctahedron]", "Pd4": "1 Mn at 2.70 Å, 9 Pd at 2.73 to 2.84 Å and 2 Ti at 2.77 Å [cuboctahedron]"}, "shortest_distances_of_other_pairs_Å": {"Ti–Mn": 3.85, "Ti–Ti": 3.97}, "lowest_mixture_of_other_formulas": [{"formula": "TiMnPd6", "space_group": "P4/mmm", "share_of_atoms": 0.727, "formation_energy_eV_per_atom": -0.525, "structure_is_from": "Alexandria"}, {"formula": "MnPd2", "space_group": "Pnma", "share_of_atoms": 0.273, "formation_energy_eV_per_atom": -0.454, "structure_is_from": "the Materials Project"}], "energy_above_that_mixture_meV_per_atom": 42}, "structure": {"cell": {"a": 13.926, "b": 3.974, "c": 6.158, "beta": 106.27}, "sites": [["Ti", "2a", 0, 0, 0], ["Mn", "4i", 0.2757, 0, 0.3547], ["Pd", "4i", 0.0942, 0, 0.451], ["Pd", "4i", 0.1792, 0, 0.9166], ["Pd", "4i", 0.3617, 0, 0.8146], ["Pd", "4i", 0.4563, 0, 0.2712]], "relaxed_in": "r²SCAN", "before_relaxation": {"source": "a calculated one from the Alexandria database", "space_group": "C2/m", "cell": {"a": 13.992, "b": 4.001, "c": 6.219, "beta": 106.39}, "sites": [["Ti", "2a", 0, 0, 0], ["Mn", "4i", 0.2762, 0, 0.3502], ["Pd", "4i", 0.0964, 0, 0.4526], ["Pd", "4i", 0.1788, 0, 0.9156], ["Pd", "4i", 0.3598, 0, 0.8109], ["Pd", "4i", 0.4571, 0, 0.2694]]}}, "run_times": {"relaxation_and_ground_state": ["The learned potential PET-OMat, first guess at the structure, which DFT may not use (11 atoms): 9 s on 4 vCPUs (Intel Xeon).", "r²SCAN single point (11 atoms, 72 k-points, spin-polarised): 13 s on 4 vCPUs (AMD EPYC).", "r²SCAN single point, 19 runs (spin-polarised): from 11 s (11 atoms, 315 k-points, light settings) to 58 s (22 atoms, 320 k-points) on 16 vCPUs, summing to 9.1 min.", "r²SCAN relaxation, 3 runs (spin-polarised, 5 steps): from 20 s (11 atoms, 240 k-points) to 41 s (22 atoms, 120 k-points) on 16 vCPUs, summing to 99 s.", "r²SCAN single point with band energies (22 atoms, 320 k-points, bands at 232 k-points, spin-polarised): 2.2 min on 16 vCPUs (AMD EPYC).", "Together these used 3.5 vCPU-hours."]}}